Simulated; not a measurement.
{"material": "amorphous SiO₂/largely crystalline HfO₂ with an oxide layer of 75% Ba and 25% Rb", "family": "dipole layers between amorphous silica and largely crystalline hafnia", "design": {"dopant": "Ba", "codopant": "Rb", "share": 25}, "added_cations_1e14_per_cm2": {"Ba": 5.44, "Rb": 1.81}, "method": "Learned potentials made this structure. NEP89 quenched the two films, and PET-MAD relaxed them, and then, with every mass set to 25 u, melted the middle of the stack at 5000 K, held it at 3200 K for 4.5 ps, cooled it to 1400 K in 9 ps and then to 100 K, and relaxed it. r²SCAN at 500 eV (PAW, Γ point, dipole correction) then relaxed it for up to 12 steps, towards 0.12 eV/Å. Atoms tagged 0 stayed where the potentials put them, and those tagged 2 moved as one body. The undoped stacks' and crystalline oxides' values were calculated beforehand in the DFT code, with the same PAW files. A threshold shift is the vacuum step of a blank, which is the same stack with a layer of HfO₂, less this stack's.", "check_against_measurements": "This method missed its check: for six elements, differences between mean shifts were 0.32 V off, where 0.25 was allowed and predicting no change gives 0.44. That supports a large change's direction, and not its size. The other quantities are unchecked. No measured shift was compared for Ba. No measured shift was compared for Rb.", "limits": "There is no silicon channel, gate metal or fixed charge, and the layer was put at the interface by hand. The potentials have no explicit long-range electrostatics. PET-MAD's energies favour large dipoles more than r²SCAN's do, so it probably exaggerates differences between layers. The slab's free faces can set its gap. The melt's height is fixed by an assumed volume for each oxide, which the added thickness mostly repeats.", "note": "This is one small glass. Its step scatters from glass to glass by 0.6 to 1.2 V, depending on the layer, so only the mean of many is a prediction. A state's shares are as the DFT code divides it among the atoms, and another division would give other shares.", "zero_of_the_shifts": "The blank only adds HfO₂ to HfO₂, which should shift nothing, yet its vacuum step lies 0.26 ± 0.05 V from that of the stack with no layer, for an unknown cause. So the zero of these shifts is unsure by about that much, and those from the blank were mostly more negative than the measured ones.", "threshold_shift_of_all_cells_V": {"mean": -1.419, "standard_error": 0.091, "cells": 123, "mean_from_the_stack_with_no_layer": -1.155}, "r2SCAN": {"vacuum_step_hafnia_less_silica_eV": -0.498, "slab_gap_eV": 4.114, "highest_filled_state_shares": {"Si": 0.0, "O": 0.93, "Hf": 0.02, "Rb": 0.0, "Ba": 0.05}, "lowest_empty_state_shares": {"Si": 0.19, "O": 0.69, "Hf": 0.01, "Rb": 0.01, "Ba": 0.11}, "threshold_shift_V": -1.434, "largest_force_left_eV_per_angstrom": 0.071, "dopants": {"Ba": {"effective_coordination_number": 5.41, "oxygen_bond_angstrom": 2.676, "share_of_its_oxygens_on_Si": 0.64, "share_of_its_oxygens_on_Hf": 0.4}, "Rb": {"effective_coordination_number": 5.22, "oxygen_bond_angstrom": 2.896, "share_of_its_oxygens_on_Si": 0.55, "share_of_its_oxygens_on_Hf": 0.55}}, "Si_O_Si_bridges": 45, "oxygens_on_one_Si": 7, "O_O_bonds": 0}, "structure_from_the_learned_potentials": {"cell_angstrom": [10.5, 10.5, 30.0], "elements": "Si O O O O Si Si O O O Si O Si O O Si Si O Si Si O O O O O O O Si O O Si O O O O O O O Si O Si Si O O Si O Si O O O O Si O O O O Si O O O Si O O Si O O Si O O Si Si Si O Hf Hf O O O O O O O O Hf O Hf O O O O O Hf O Hf O Hf O O O O O Hf Hf O O Hf Hf O O O O O Hf Hf O O O O Hf Hf O O O O Hf Hf O O O O Hf Hf O O Hf Hf O Hf Hf O O O Hf O O Rb O Ba Ba O Rb O Ba O Ba Ba O Ba O", "tags": "000001011011011100101010101100101100001101100101011011011110000110100100221222121111112221212121122121112212111222111122122112111222222112212211111111111111111", "positions_angstrom": [[2.89, 8.423, 5.995], [7.888, 6.806, 6.343], [8.286, 2.009, 7.321], [9.665, 8.575, 5.847], [4.387, 8.602, 5.419], [9.25, 1.491, 12.986], [6.776, 9.222, 8.876], [4.222, 3.414, 9.937], [2.807, 3.952, 12.053], [8.072, 8.752, 8.012], [0.476, 9.511, 13.608], [9.873, 3.763, 10.073], [1.938, 3.24, 7.062], [7.4, 10.228, 10.02], [9.27, 7.16, 16.822], [9.173, 5.264, 10.133], [1.843, 8.073, 8.536], [3.144, 2.26, 6.582], [9.229, 7.795, 15.363], [1.388, 6.0, 6.537], [6.187, 2.036, 10.819], [4.971, 0.527, 5.83], [0.381, 8.606, 12.255], [1.742, 9.541, 5.637], [7.768, 5.322, 10.876], [8.966, 5.626, 8.531], [10.24, 6.413, 10.72], [6.092, 1.331, 12.31], [0.643, 9.047, 7.995], [0.4, 2.81, 6.758], [10.5, 2.254, 10.211], [2.182, 4.626, 6.299], [6.082, 7.174, 13.96], [7.598, 1.356, 12.943], [7.006, 9.18, 5.584], [5.868, 2.868, 6.274], [1.496, 6.551, 8.068], [10.315, 5.756, 6.239], [0.885, 7.379, 11.324], [6.124, 8.294, 10.098], [8.16, 8.385, 6.418], [6.782, 9.318, 11.269], [5.708, 10.232, 12.052], [10.125, 0.452, 6.367], [8.85, 5.644, 6.908], [1.556, 2.377, 10.687], [0.329, 9.528, 6.457], [1.834, 8.087, 10.146], [4.987, 1.571, 8.333], [9.73, 1.519, 11.431], [1.875, 6.557, 12.343], [9.874, 1.693, 7.339], [9.718, 0.041, 13.607], [7.711, 8.551, 12.317], [2.157, 7.042, 5.559], [8.744, 6.765, 14.157], [7.471, 7.827, 13.783], [4.476, 6.101, 11.922], [0.141, 8.494, 14.938], [5.635, 9.435, 7.749], [4.702, 1.822, 6.741], [6.578, 3.609, 8.635], [3.113, 8.473, 7.612], [3.008, 5.534, 11.744], [9.684, 2.632, 14.002], [1.97, 3.516, 8.647], [2.559, 3.638, 10.208], [10.328, 1.296, 8.824], [8.047, 4.34, 6.444], [5.509, 2.588, 9.478], [7.188, 3.207, 7.166], [5.518, 9.542, 6.136], [3.547, 2.104, 22.753], [0.046, 0.633, 24.146], [5.465, 7.393, 19.061], [7.042, 2.103, 22.757], [5.291, 4.591, 24.523], [5.297, 7.032, 24.574], [5.387, 8.636, 20.923], [5.298, 9.84, 24.519], [4.092, 4.41, 15.171], [9.944, 6.37, 19.647], [8.765, 8.691, 20.82], [3.659, 9.853, 20.353], [5.296, 0.63, 20.66], [0.237, 4.815, 20.447], [0.043, 4.631, 22.566], [0.041, 7.355, 22.76], [0.051, 9.882, 22.562], [3.265, 1.064, 19.262], [1.799, 9.837, 24.517], [5.216, 2.094, 19.202], [3.544, 4.632, 22.567], [3.497, 4.774, 20.501], [0.044, 2.106, 22.76], [6.909, 4.749, 20.448], [3.889, 8.638, 18.815], [3.544, 7.352, 22.763], [8.792, 4.591, 24.521], [0.045, 3.69, 18.799], [7.048, 7.35, 22.754], [1.853, 2.495, 18.728], [8.797, 7.686, 18.84], [1.774, 9.178, 20.857], [1.798, 1.779, 24.569], [3.547, 0.633, 24.144], [5.138, 4.294, 16.742], [8.79, 7.035, 24.581], [5.06, 2.268, 17.194], [8.747, 0.766, 20.613], [8.78, 3.726, 20.846], [3.55, 9.877, 22.562], [7.045, 5.885, 24.15], [8.793, 3.221, 23.048], [6.963, 3.49, 18.927], [7.329, 6.296, 19.29], [4.951, 6.135, 17.625], [1.962, 5.907, 20.221], [7.043, 0.635, 24.148], [8.794, 8.471, 23.045], [5.126, 5.953, 20.488], [1.792, 4.587, 24.522], [8.798, 9.844, 24.514], [6.975, 1.003, 18.849], [8.738, 2.224, 19.16], [1.794, 8.468, 23.045], [0.396, 1.146, 19.285], [1.68, 2.31, 16.825], [3.624, 3.726, 18.785], [5.292, 1.784, 24.576], [5.293, 3.223, 23.048], [5.297, 8.469, 23.047], [1.788, 7.03, 24.575], [7.045, 9.881, 22.565], [0.04, 5.883, 24.151], [7.027, 10.084, 20.38], [1.845, 3.381, 20.891], [1.795, 3.221, 23.046], [3.541, 5.883, 24.153], [10.224, 9.112, 18.611], [8.792, 1.784, 24.575], [7.045, 4.628, 22.566], [10.447, 10.014, 20.385], [8.962, 1.925, 17.223], [5.28, 3.404, 20.908], [1.879, 7.119, 17.785], [6.994, 8.79, 18.741], [6.894, 1.208, 15.921], [6.177, 4.652, 13.364], [7.974, 8.848, 15.041], [3.733, 8.251, 13.757], [6.868, 4.05, 15.826], [0.276, 0.279, 16.604], [1.801, 10.262, 14.027], [5.526, 5.886, 9.624], [2.667, 2.438, 14.225], [5.134, 1.992, 13.363], [9.401, 4.184, 16.093], [2.621, 5.335, 10.154]]}, "structure_after_r2SCAN": {"cell_angstrom": [10.5, 10.5, 30.0], "elements": "Si O O O O Si Si O O O Si O Si O O Si Si O Si Si O O O O O O O Si O O Si O O O O O O O Si O Si Si O O Si O Si O O O O Si O O O O Si O O O Si O O Si O O Si O O Si Si Si O Hf Hf O O O O O O O O Hf O Hf O O O O O Hf O Hf O Hf O O O O O Hf Hf O O Hf Hf O O O O O Hf Hf O O O O Hf Hf O O O O Hf Hf O O O O Hf Hf O O Hf Hf O Hf Hf O O O Hf O O Rb O Ba Ba O Rb O Ba O Ba Ba O Ba O", "tags": "000001011011011100101010101100101100001101100101011011011110000110100100221222121111112221212121122121112212111222111122122112111222222112212211111111111111111", "positions_angstrom": [[2.89, 8.423, 5.995], [7.888, 6.806, 6.343], [8.286, 2.009, 7.321], [9.665, 8.575, 5.847], [4.387, 8.602, 5.419], [9.33, 1.509, 12.91], [6.776, 9.222, 8.876], [4.232, 3.446, 9.898], [2.85, 3.991, 11.983], [8.072, 8.752, 8.012], [0.559, 9.533, 13.507], [9.881, 3.769, 10.061], [1.938, 3.24, 7.062], [7.377, 10.279, 9.968], [9.321, 7.188, 16.687], [9.179, 5.266, 10.126], [1.843, 8.073, 8.536], [3.144, 2.26, 6.582], [9.287, 7.857, 15.245], [1.388, 6.0, 6.537], [6.207, 2.081, 10.81], [4.971, 0.527, 5.83], [0.366, 8.624, 12.178], [1.742, 9.541, 5.637], [7.763, 5.323, 10.848], [8.966, 5.626, 8.531], [10.243, 6.409, 10.705], [6.163, 1.383, 12.302], [0.643, 9.047, 7.995], [0.4, 2.81, 6.758], [10.518, 2.264, 10.186], [2.182, 4.626, 6.299], [6.136, 7.279, 13.757], [7.674, 1.445, 12.924], [7.006, 9.18, 5.584], [5.868, 2.868, 6.274], [1.496, 6.551, 8.068], [10.315, 5.756, 6.239], [0.889, 7.377, 11.301], [6.149, 8.31, 10.111], [8.16, 8.385, 6.418], [6.817, 9.37, 11.246], [5.784, 10.292, 12.063], [10.125, 0.452, 6.367], [8.85, 5.644, 6.908], [1.568, 2.397, 10.681], [0.329, 9.528, 6.457], [1.852, 8.077, 10.136], [4.987, 1.571, 8.333], [9.734, 1.473, 11.346], [1.866, 6.553, 12.33], [9.874, 1.693, 7.339], [9.794, 0.068, 13.545], [7.842, 8.646, 12.223], [2.157, 7.042, 5.559], [8.807, 6.836, 14.028], [7.541, 7.903, 13.664], [4.475, 6.179, 11.795], [0.214, 8.536, 14.849], [5.635, 9.435, 7.749], [4.702, 1.822, 6.741], [6.578, 3.609, 8.635], [3.113, 8.473, 7.612], [3.018, 5.584, 11.688], [9.878, 2.666, 13.837], [1.97, 3.516, 8.647], [2.572, 3.664, 10.204], [10.328, 1.296, 8.824], [8.047, 4.34, 6.444], [5.511, 2.6, 9.47], [7.188, 3.207, 7.166], [5.518, 9.542, 6.136], [3.394, 2.448, 22.34], [-0.106, 0.977, 23.733], [5.302, 7.739, 18.596], [6.89, 2.447, 22.344], [5.139, 4.935, 24.109], [5.145, 7.376, 24.16], [5.227, 8.97, 20.489], [5.146, 10.184, 24.106], [4.018, 4.712, 14.809], [9.467, 6.66, 19.731], [8.584, 9.055, 20.437], [3.506, 10.194, 19.942], [5.126, 0.977, 20.287], [0.049, 5.131, 20.066], [-0.109, 4.975, 22.152], [-0.112, 7.699, 22.347], [-0.101, 10.226, 22.148], [3.091, 1.416, 18.894], [1.647, 10.182, 24.103], [5.032, 2.436, 18.844], [3.391, 4.976, 22.154], [3.323, 5.149, 20.088], [-0.108, 2.45, 22.346], [6.772, 5.104, 20.019], [3.785, 9.072, 18.333], [3.392, 7.696, 22.35], [8.64, 4.935, 24.108], [-0.154, 4.036, 18.398], [6.896, 7.695, 22.341], [1.688, 2.839, 18.375], [8.623, 7.95, 18.569], [1.63, 9.492, 20.429], [1.646, 2.123, 24.156], [3.395, 0.977, 23.731], [5.031, 4.609, 16.401], [8.638, 7.379, 24.167], [4.856, 2.575, 16.821], [8.588, 1.082, 20.207], [8.607, 3.989, 20.45], [3.398, 10.221, 22.149], [6.892, 6.229, 23.736], [8.64, 3.565, 22.635], [6.789, 3.818, 18.53], [7.093, 6.578, 18.72], [4.702, 6.53, 17.148], [1.74, 6.218, 19.705], [6.891, 0.979, 23.735], [8.642, 8.815, 22.632], [4.955, 6.31, 20.024], [1.64, 4.931, 24.108], [8.646, 10.188, 24.1], [6.785, 1.332, 18.476], [8.566, 2.54, 18.792], [1.642, 8.812, 22.632], [0.254, 1.466, 18.908], [1.498, 2.667, 16.477], [3.479, 4.074, 18.396], [5.14, 2.128, 24.162], [5.141, 3.567, 22.634], [5.145, 8.813, 22.633], [1.636, 7.374, 24.162], [6.893, 10.225, 22.151], [-0.113, 6.227, 23.738], [6.858, 10.413, 19.988], [1.698, 3.727, 20.485], [1.643, 3.565, 22.632], [3.389, 6.227, 23.739], [10.066, 9.371, 18.245], [8.64, 2.128, 24.162], [6.893, 4.973, 22.153], [10.294, 10.331, 19.987], [8.799, 2.167, 16.874], [5.126, 3.782, 20.501], [1.741, 7.562, 17.393], [6.885, 9.109, 18.341], [6.691, 1.316, 15.76], [6.214, 4.733, 13.114], [8.027, 8.901, 14.948], [3.676, 7.777, 14.326], [6.777, 4.337, 15.556], [0.134, 0.57, 16.271], [1.902, 10.256, 13.895], [5.492, 5.932, 9.529], [2.715, 2.485, 14.105], [5.213, 2.058, 13.352], [9.394, 4.371, 15.755], [2.606, 5.36, 10.108]]}, "run_times": ["melt and quench of 2 cells with the learned potential PET-MAD, 64 runs (159 atoms): 1,761 to 6,635 s each on 4 vCPUs (AMD EPYC, Intel Xeon).", "r²SCAN relaxation, 123 runs (159 atoms): 126 to 4,817 s each on 16 vCPUs (AMD EPYC, Intel Xeon).", "HSE06 single point, 4 runs (159 atoms): 655 to 1,001 s each on 16 vCPUs (Intel Xeon)."]}